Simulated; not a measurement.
{"formula": "Sc6MnCo5", "space_group": "Immm", "property": "orbital make-up of the electronic states", "method": {"name": "r²SCAN, with Löwdin's projections of the states", "program": "our DFT code", "known_error": "In our tests on 61 crystals, our DFT code and VASP agreed within 0.05 eV on a centre and 1 point on a share nine times in ten, but another choice of orbitals often changes a share by 10 to 60% of itself, and typically moves a centre by 0.1 eV, or by 0.3 for an early metal's d and 0.7 for a metal's p."}, "notes": ["Our DFT code projects the states on free atoms' orbitals, made orthogonal by Löwdin's method, and our own script averages over energy, so counts and shares are approximate.", "A shell's centre is the mean energy of the middle 80% of its filled states, over all its element's atoms, and its marks are the means around their 10% and 90% points. Its count includes its share of the bonds, so a formally empty shell has one too.", "Energies are from the Fermi level, and states are counted down to −12 eV, or −17 for Sc 3d. A shell may have gaps between its marks, so its centre is a mean and needn't be a level. Weight in a distant band can pull a mark far out, and the centre too.", "Densities of states are of both spins, and are converged to about 5%, except beside narrow peaks and in dips. Those at the Fermi level are averaged over about 0.1 eV, so beside a steep edge they take in its tail.", "The d shell of Sc is wide enough to take in part of the neighbours' states, so its weight in the filled states and at the Fermi level can be too high.", "The remaining notes are on the crystal's structure and ground state.", "r²SCAN puts the magnetic metals Cr, Fe and Co too low in energy beside many of their compounds, so one that has been made can seem unstable, most of all where that element is among its competing phases.", "r²SCAN can give a metal moments that are too large, or that the real one lacks, and can choose the wrong order."], "caution": "Some of these results are doubtful; see the notes after them.", "structure": {"cell": {"a": 4.488, "b": 6.379, "c": 13.483}, "sites": [["Sc", "4g", 0, 0.2623, 0], ["Sc", "8l", 0, 0.2441, 0.3288], ["Mn", "2b", 0, 0.5, 0.5], ["Co", "2c", 0.5, 0.5, 0], ["Co", "4i", 0, 0, 0.1602], ["Co", "4j", 0.5, 0, 0.3326]], "relaxed_in": "r²SCAN", "starting_structure": "a calculated one from the Alexandria database"}, "values": {"filled_shells": {"Sc 3d": {"electrons_per_atom": 2.0, "centre_eV": -1.65, "lower_mark_eV": -3.3, "upper_mark_eV": -0.5}, "Mn 3d": {"electrons_per_atom": 5.6, "centre_eV": -3.01, "lower_mark_eV": -3.6, "upper_mark_eV": -1.2}, "Co 3d": {"electrons_per_atom": 7.9, "centre_eV": -1.67, "lower_mark_eV": -2.8, "upper_mark_eV": -0.7}}, "states_at_the_fermi_level_per_eV_per_atom": 0.37, "mean_states_per_eV_per_atom_in_ranges_from_the_fermi_level": {"−1.5 to 0 eV": 1.41, "−0.3 to 0 eV": 0.41, "0 to 0.3 eV": 0.35, "0 to 1.5 eV": 0.52}, "shares_at_the_fermi_level_percent": {"Sc 3d": 42, "Co 3d": 16, "Mn 3d": 2, "the rest": 40}, "states_at_the_fermi_level_per_eV_per_atom_of_its_element": {"Sc 3d": 0.31, "Mn 3d": 0.091, "Co 3d": 0.14}}, "ground_state": {"method": "r²SCAN", "program": "our DFT code", "energy_above_hull_meV_per_atom": 13, "magnetic_order": "ferromagnetic"}, "notes_on_the_results": {"notes": ["Within 1.5 eV of the Fermi level the density of states, per eV and atom and averaged over about 0.1 eV, is highest (2.31) at −0.75 eV. It stays above half of that from −2.73 to −0.48 eV, which reaches beyond those 1.5 eV. Within 1.5 eV of the Fermi level it is lowest (0.32) at +0.35 eV.", "The rest of the states lies in shells that aren't named, such as most elements' outer s, or in no orbital, as between the atoms. At the Fermi level it is so large that the named shells are a poor description. Most metals' empty p shells aren't projected on, so their neighbours' counts and shares take in part of that weight."]}, "run_times": {"this_property": ["Our DFT code, r²SCAN single point with density of states (12 atoms, 8×8×8 k-mesh, 16×16×16 k-mesh for the density of states, spin-polarised): 2.5 min on 16 vCPUs (AMD EPYC)."]}}